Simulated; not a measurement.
{"series": "Au adatoms on faces of Ta", "what_changes": "the face", "about": "These values are gathered from the members' own records, and the series may have further members that aren't given here. A pair of members is compared in the methods that have both. The methods disagree on it if two put it in opposite orders, each by more than any stated margin, and it's otherwise too close to tell if one is within that margin. Signs are counted likewise. A percentage is null where the mean size is within the margin. Agreement between methods doesn't show that they're right.", "quantities": [{"quantity": "barrier for hopping, in the easiest direction, in eV", "methods_and_checks": ["Plane-wave PAW in the DFT code. Sites and paths were searched on a learned potential that was corrected to each member's first method, and were converged in every semilocal one, while any hybrid's values are single points. A barrier for hopping is the highest saddle on the lowest route that was found from the adatom's lowest site to a copy of it, less that site's energy. On flat faces, mostly of metals, r²SCAN+rVV10's barriers have a median error of 26% against 87 measurements, which misses our mark of 20%."], "members": [{"member": "Ta(100)", "r²SCAN+rVV10": 0.612, "PBEsol": 0.637, "RPBE": 0.405}, {"member": "Ta(110)", "r²SCAN+rVV10": 0.414, "PBEsol": 0.418, "RPBE": 0.341}], "agreement": {"margin": 0.02, "all methods": {"on_each_member's_sign": {"agree": 2, "disagree": 0}, "on_each_pair's_order": {"agree": 1, "disagree": 0}}, "PBEsol against r²SCAN+rVV10": {"on_each_member's_sign": {"agree": 2, "disagree": 0}, "on_each_pair's_order": {"agree": 1, "disagree": 0}, "mean_difference": 0.0145, "mean_absolute_difference_as_percent_of_the_mean_size": 2.8, "mean_absolute_difference_in_changes_between_members_as_percent_of_their_mean_size": 10.6}, "RPBE against r²SCAN+rVV10": {"on_each_member's_sign": {"agree": 2, "disagree": 0}, "on_each_pair's_order": {"agree": 1, "disagree": 0}, "mean_difference": -0.14, "mean_absolute_difference_as_percent_of_the_mean_size": 27.3, "mean_absolute_difference_in_changes_between_members_as_percent_of_their_mean_size": 67.7}}}, {"quantity": "adsorption energy, in eV", "methods_and_checks": ["Plane-wave PAW in the DFT code. Sites and paths were searched on a learned potential that was corrected to each member's first method, and were converged in every semilocal one, while any hybrid's values are single points. An adsorption energy is from the clean slab and the free atom, and is negative where the atom binds. Against 26 measured adsorption energies of metal atoms, nearly all on metals, r²SCAN+rVV10's median error is 26% (0.53 eV; always guessing the measured median gives 15%), and it binds too strongly in 21. That misses our mark of 10%."], "members": [{"member": "Ta(100)", "r²SCAN+rVV10": -4.775, "PBEsol": -4.688, "RPBE": -3.686}, {"member": "Ta(110)", "r²SCAN+rVV10": -4.784, "PBEsol": -4.611, "RPBE": -3.698}], "agreement": {"margin": 0.02, "all methods": {"on_each_member's_sign": {"agree": 2, "disagree": 0}, "on_each_pair's_order": {"agree": 0, "disagree": 0, "too_close_to_tell": 1}}, "PBEsol against r²SCAN+rVV10": {"on_each_member's_sign": {"agree": 2, "disagree": 0}, "on_each_pair's_order": {"agree": 0, "disagree": 0, "too_close_to_tell": 1}, "mean_difference": 0.13, "mean_absolute_difference_as_percent_of_the_mean_size": 2.7, "mean_absolute_difference_in_changes_between_members_as_percent_of_their_mean_size": null}, "RPBE against r²SCAN+rVV10": {"on_each_member's_sign": {"agree": 2, "disagree": 0}, "on_each_pair's_order": {"agree": 0, "disagree": 0, "too_close_to_tell": 1}, "mean_difference": 1.09, "mean_absolute_difference_as_percent_of_the_mean_size": 22.8, "mean_absolute_difference_in_changes_between_members_as_percent_of_their_mean_size": null}}}]}